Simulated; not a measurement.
{"formula": "Sc4Pt2Al", "space_group": "R-3m", "property": "Bader charges", "method": {"name": "r²SCAN, with Bader's analysis of the density", "program": "our DFT code", "known_error": "In our tests on over 100 crystals, our DFT code's and VASP's mean charges of an element differed by 0.01 e in the median, and by about 0.3 e at most, in perchlorates, where our DFT code's match a calculation with all the electrons."}, "notes": ["A Bader charge is not an oxidation state: in a salt it's usually smaller, and in an alloy it also counts how the atoms share the space.", "Our own script averages the atoms' charges, and gives any maximum of the density on a bond between two like atoms of a non-metal or metalloid to those atoms.", "Electrons between the atoms, as in an electride, count as an atom's unless the density has a maximum there.", "The values leave out spin–orbit coupling."], "structure": {"cell": {"a": 4.63, "c": 22.456}, "sites": [["Sc", "6c", 0, 0, 0.1296], ["Sc", "6c", 0, 0, 0.3828], ["Pt", "6c", 0, 0, 0.2531], ["Al", "3a", 0, 0, 0]], "relaxed_in": "r²SCAN", "starting_structure": "a calculated one from the Alexandria database"}, "values": {"mean_charges_e": {"Sc": 1.54, "Pt": -2.87, "Al": -0.41}, "mean_basin_volumes_Å3": {"Sc": 11.8, "Pt": 36.1, "Al": 19.4}}, "ground_state": {"method": "r²SCAN", "program": "our DFT code", "energy_above_hull_meV_per_atom": 63, "magnetic_order": "none"}, "run_times": {"this_property": ["Our DFT code, r²SCAN single point with Bader charges (7 atoms, 864 k-points): 19 s on 4 vCPUs (AMD EPYC)."]}}